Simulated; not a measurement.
{"property": "adsorption energy", "adsorbate": "VOCl3", "adsorbate_name": "trichlorooxovanadium", "adsorbate_formula": "Cl3OV", "surface": "bare Cu(111)", "series": ["Adsorption of compounds of V on bare Cu(111), changing the ligands", "Adsorption of VOCl3 on the metals, nitrides and oxides that meet in selective deposition, changing the surface"], "definition": "The energy of the slab with one adsorbate, less those of the relaxed clean slab and the free adsorbate, so that a negative one means binding. It has no zero-point, thermal or spin–orbit term.", "method": "Plane-wave PAW DFT in our DFT code, with a dipole correction and Gaussian smearing of 0.2 eV, extrapolated to none. r²SCAN+rVV10 relaxed the slabs at a cutoff of 570 eV with a shifted 2×2 mesh, and their energies are single points with a shifted 4×4 mesh. rev-vdW-DF2 and vdW-DF2 each relaxed the lowest structure and its references again, with no search of its own (so a looser form may be lower in it) and with the slab scaled to its own lattice, at 510 eV (570 for vdW-DF2). VASP 6.6.1 repeated the main single points at 600 eV, from two starts of the spins and with a free moment. Its slabs had real-space projectors, and each of their starts began with a rough run in RPBE. The free adsorbate is in a box, at Γ with 0.01 eV of smearing. Our DFT code's cutoffs are the middle of a smooth edge, and its single points have its search for lower electronic states. Its runs with the adsorbate are spin-polarised, with a free moment.", "slab": "The slab was cut from the bulk crystal, with 4 atomic layers. The lowest 2 are held at the bulk's places. Its cell has 64 Cu, and one adsorbate on one side, which is 1.14 per nm².", "search": "The learned potential PET-MAD with D3 and another learned potential proposed poses from 208 starts and 48 further moves. DFT took a few steps in 10 trials, and went on to relax 4. The search was for the whole molecule, and didn't look for its reactions, whose products may lie much lower. Starts were put in contact, so a barrier may lie between the gas and a structure here.", "known_errors": "Against 16 measured energies of NH₃ and small organic molecules on Cu, Ag, Au and Pt, r²SCAN+rVV10 failed our check. It missed them by 0.22 eV on average (31% of their mean), always binding too strongly, and changes between like cases by 0.22 eV (42%). The other methods' errors in the energies were 11% in rev-vdW-DF2, 34% in vdW-DF2 and 55% in RPBE (4 cases). None of those adsorbates had Cl or V. Against the RPA on its own structures, on Cu, Ru, Mo and TiN, r²SCAN+rVV10 bound molecules more strongly by 0.42 eV on average (44%, in 38 cases), and atoms and radicals by 0.45 eV (12%, in 17). rev-vdW-DF2 did so by 21% and 13%. In 70 random cases, two searches that were at least as thorough as this one differed by over 0.05 eV in five (by up to 1.2 eV, or about 50%), and in a sixth only one of them found a minimum with the molecule whole. So a lower structure is missed in a few per cent or more. In 25 cases, 1.3 to 2 times the area moved the energy by 0.02 eV on average (1%), and 0.19 at most. On ten metallic faces two more held layers moved CO's and O's energies by 0.06 eV on average (2%), and by 0.13 at most.", "adsorption_energy_eV": {"r²SCAN+rVV10": -1.86, "rev-vdW-DF2": -1.11, "vdW-DF2": -0.99, "r²SCAN+rVV10 in VASP": -1.85}, "agreement": "The 3 functionals agree on the sign. They span 0.87 eV, or 47% of r²SCAN+rVV10's value.", "log10_of_the_desorption_rate_per_s": {"about": "Only an estimate, which takes the binding energy for the barrier. Its prefactor of 1e16 per second is assumed, and could be off by two or three powers of ten. Each 0.1 eV of error in the energy is about another, and r²SCAN+rVV10 mostly binds too strongly, so the true rate is probably higher, and may lie outside the range. A reaction may come first.", "150 °C": {"r²SCAN+rVV10": -6, "range_over_the_functionals": [-6, 4]}, "300 °C": {"r²SCAN+rVV10": 0, "range_over_the_functionals": [0, 7]}}, "in_r²SCAN+rVV10": {"geometry": {"about": "A bond here is a distance within 0.4 Å of the sum of two covalent radii, or 0.3 Å with H.", "binding": "Its V is bonded to 2 Cu of the surface; 1 of its Cl is bonded to 2 Cu of the surface; its O is bonded to 1 Cu of the surface; 1 of its Cl is bonded to 3 Cu of the surface.", "bonds_to_the_surface": {"adsorbate V (which had bonds to 3 Cl and 1 O) to surface Cu": {"ang": [2.66, 2.7], "bond_index_ICOBI": [0.21, 0.16]}, "adsorbate Cl (which had bonds to 1 V) to surface Cu": {"ang": [2.38, 2.45, 2.51, 2.53, 2.62], "bond_index_ICOBI": [0.14, 0.13, 0.1, 0.09, 0.08]}, "adsorbate O (which had bonds to 1 V) to surface Cu": {"ang": [2.02], "bond_index_ICOBI": [0.16]}}, "height_of_its_lowest_Cl_over_the_outermost_Cu_ang": 2.02, "its_most_changed_bonds_free_and_adsorbed_ang": {"V–Cl": [[2.136, 2.485], [2.135, 2.416], [2.135, 2.202]], "V–O": [[1.557, 1.623]]}, "largest_move_in_the_slab_but_for_H_ang": {"Cu": 0.1}, "shortest_distance_to_its_periodic_images_ang": 5.39}, "parts_of_the_energy_eV": {"straining_the_slab": 0.09, "straining_the_adsorbate": 2.41, "between_its_periodic_images_without_the_slab": -0.01, "joining_the_two_in_those_shapes": -4.35}, "rVV10's_term_within_the_whole_eV": -0.57, "bader_charges_e": {"net_on_the_adsorbate's_atoms": -0.86, "at_its_closest_bonds_before_and_after": {"adsorbate V (which had bonds to 3 Cl and 1 O)": [2.02, 1.72], "adsorbate O (which had bonds to 1 V)": [-0.66, -0.87], "adsorbate Cl (which had bonds to 1 V)": [-0.45, -0.57], "surface Cu": [-0.03, -0.04]}}, "dipole_of_the_free_adsorbate_debye": 0.71, "work_function_clean_and_covered_eV": [4.93, 5.79], "d_band_centre_of_the_clean_site_from_the_fermi_level_eV": {"Cu": -2.61}, "moments_muB": {"free_adsorbate": 0.0, "clean_slab": 0.0, "slab_with_the_adsorbate": 1.1, "of_which_on_the_adsorbate_by_hirshfeld": 1.06}, "vibrations": {"about": "Harmonic and unscaled. The slab is fixed but for atoms bonded to the adsorbate (unless 6.5 or more times as heavy as their partner), so some modes are partly the slab's. The zero-point change is with all of it fixed. The adsorbed list has only modes with over 12% of their kinetic energy on the adsorbate. Modes against the surface are rough, and those under 100 cm⁻¹ aren't listed.", "free_per_cm": [1109, 518, 516, 415, 255, 255, 166, 127, 127], "adsorbed_per_cm": [922, 433, 294, 269, 237, 225, 221, 199, 191, 188, 186, 173, 164, 156, 147, 134, 120, 110, 104], "change_of_zero_point_energy_on_adsorption_eV": -0.02}, "other_relaxed_structures": [{"binding": "Its V is bonded to 4 Cu of the surface; 1 of its Cl is bonded to 1 Cu of the surface; 2 of its Cl are each bonded to 2 Cu of the surface.", "closest_bonds": ["adsorbate V (which had bonds to 3 Cl and 1 O) to surface Cu, 2.33 Å", "adsorbate Cl (which had bonds to 1 V) to surface Cu, 2.37 Å"], "spin": "Unlike the main structure, this one was calculated without spin, and wasn't tested for a magnetic state.", "energy_from_the_same_zero_eV": -1.4}, {"binding": "It is split into Cl2OV (bonded to the surface's Cu) and Cl (bonded to the surface's Cu). Within the adsorbate 1 V–Cl bond opened.", "spin": "Unlike the main structure, this one was calculated without spin, and wasn't tested for a magnetic state.", "energy_from_the_same_zero_eV": -1.85}], "structure": {"about": "In Å, from the slab's nearest atom, with z along the outward normal.", "cell_ang": [[10.07, 0.0, 0.0], [-5.035, 8.721, 0.0], [0.0, 0.0, 27.0]], "adsorbate": ["V -1.44 -0.75 2.21", "O 0.05 -0.15 2.02", "Cl -0.94 -3.11 2.08", "Cl -2.39 -0.98 4.18", "Cl -2.54 1.47 1.95"], "nearest_atoms_of_the_slab": ["Cu 0.00 0.00 0.00", "Cu -1.37 -2.19 -0.07", "Cu -1.31 2.21 -0.03", "Cu -3.88 2.19 -0.05", "Cu -2.62 -0.05 -0.07", "Cu -0.07 -4.36 -0.05", "Cu -2.62 -4.38 -0.08", "Cu 1.23 -2.19 -0.11", "Cu 2.48 0.00 -0.09", "Cu 1.20 2.20 -0.08", "Cu -2.58 4.38 -0.10", "Cu -5.13 -0.01 -0.09", "Cu -3.88 -2.18 -0.07"]}}, "as_the_other_functionals_relaxed_it": {"rev-vdW-DF2": {"lattice_longer_by_percent": 1.3, "binding": "Its V is bonded to 2 Cu of the surface; 1 of its Cl is bonded to 1 Cu of the surface; 1 of its Cl is bonded to 2 Cu of the surface; its O is bonded to 1 Cu of the surface.", "bond_from_its_V_to_Cu_ang": 2.62}, "vdW-DF2": {"lattice_longer_by_percent": 5.4, "binding": "Its O is bonded to 1 Cu of the surface; 2 of its Cl are each bonded to 1 Cu of the surface.", "bond_from_its_O_to_Cu_ang": 2.07}}, "orbital_levels_from_the_vacuum_eV": {"about": "An empty level within 1.2 eV of the vacuum is left out.", "r²SCAN+rVV10": {"free_adsorbate": {"highest_filled": -8.65, "lowest_empty": -5.18}}}, "runs_below": "They are those on the slab with its adsorbate, and any that ran out of memory. The references' had like inputs, and are left out with their warnings. The first steps were stopped after six on purpose, which our DFT code can call a failure.", "run_times": ["relaxations with a learned potential, and not DFT (69 atoms): 20 s on one shared H100.", "search for poses with the learned potential PET-MAD-S 1.6.0 and D3 (69 atoms): 1,163 s on 16 vCPUs (AMD EPYC).", "r²SCAN+rVV10 first steps from several poses in our DFT code, 3 runs (69 atoms): 880 to 1,005 s each on 8 vCPUs (AMD EPYC, Intel Xeon).", "r²SCAN+rVV10 relaxation in our DFT code, 5 runs (69 atoms): 100 to 547 s each on 8 vCPUs (AMD EPYC).", "r²SCAN+rVV10 forces at displaced structures, for vibrations, in our DFT code (69 atoms): 7,033 s on 8 vCPUs (AMD EPYC).", "r²SCAN+rVV10 single point in our DFT code, 2 runs (69 atoms): 542 to 1,135 s each on 32 vCPUs (AMD EPYC).", "r²SCAN+rVV10 single point in our DFT code, 2 runs (69 atoms): 536 to 565 s each on 16 vCPUs (AMD EPYC).", "rev-vdW-DF2 relaxation in our DFT code (69 atoms): 756 s on 8 vCPUs (AMD EPYC).", "rev-vdW-DF2 single point in our DFT code (69 atoms): 213 s on 32 vCPUs (AMD EPYC).", "vdW-DF2 relaxation in our DFT code (69 atoms): 1,629 s on 8 vCPUs (AMD EPYC).", "vdW-DF2 single point in our DFT code (69 atoms): 745 s on 32 vCPUs (AMD EPYC).", "run in our DFT code that needed more memory: 1,998 s on 8 vCPUs (AMD EPYC).", "r²SCAN+rVV10 forces at displaced structures, for vibrations, in our DFT code (69 atoms): 4,550 s on 16 vCPUs (AMD EPYC)."]}